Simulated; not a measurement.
{"title": "Diffusion of Ga through ordered TiTaN₂, by N vacancies", "series": ["Ga in conducting nitrides, on a non-metal's site", "Guests in ordered TiTaN₂, on the N site"], "method": "Plane-wave PAW DFT in our DFT code, in a neutral periodic cell of the ideal crystal, of fixed size, at 0 K, with no zero-point energy or spin–orbit coupling. The learned potential PET-OMat-S 1.0 proposed starting structures, and gives none of the values. r²SCAN relaxed them with quicker settings: a 2×2×2 k-mesh, a smearing of 0.2 eV, coarser grids, larger cores for a host's late metals, and plane waves that fade out around 390 eV. r²SCAN's energies are single points at those structures, on a 6×6×6 mesh (interpolated from a coarser one) with that cutoff at 510 eV and a search for lower electronic and magnetic states, and are extrapolated from a smearing of 0.1 eV to none. PBEsol, RPBE and optB86b-vdW gave single points on the coarse mesh, with spin only where r²SCAN has moments and with those structures stretched to each one's own lattice, and take r²SCAN's correction for the mesh. Tantalum has 13 valence electrons.", "search": "The potential found 21 forms and tried 88 paths between them. r²SCAN then made 31 relaxations, screened the saddles that could matter by single points, and made 43 climbing-image elastic bands, from bent starts. No saddle's vibrations were calculated. The search allows one vacancy, within 5.5 Å of the guest, and at most one host atom on a wrong site, so it leaves out clusters of vacancies. This is diffusion through the perfect lattice, while in a real film grain boundaries are often much faster.", "definitions": "The migration barrier is the highest saddle of the lowest path found on which the guest can travel without end, over the defect's lowest form. The pair has to travel as a whole, so the vacancy must also get round the guest, or leave it and come back. A binding energy is positive where the two attract. The activation energies are the highest saddle over the lone guest on its site, with and without the cost of making the vacancy, and hold at low temperature while few guests are paired. But where a vacancy costs less than the binding energy, most guests on these sites are paired in equilibrium, so the one with equilibrium vacancies counts from the pair, and equals the migration barrier. Clusters aren't allowed for. A guest that prefers another sort of site has to pay that difference too. A removed host atom joins its own pure element (hexagonal close-packed Ti; body-centred cubic Ta; N₂ gas), so energies for different sites aren't for one equilibrium. A relaxation volume is by how much the defect would swell the crystal at a fixed shape (which the bulk modulus also assumes), and directions are on the conventional cell's three axes.", "known_errors": "Against measurements, the main method's activation energies with equilibrium vacancies, taken at a pure element's chemical potential or midway between the two and not at these records' narrower limits, were 51% off on average (2.25 eV, and at worst 101% too high, for Mo in MoSi₂) for 10 cases in TiC, ZrC, NbC, NiAl, MoSi₂, TiSi₂, CoSi₂ and TiN, and 9 were too high. That misses our mark for the values. The other functionals erred alike. The cell's size and the search's limits explain a part. The rest, which wasn't tested, is probably that real samples are off stoichiometry, and diffuse by clusters of defects or along boundaries. So diffusion in a real film may be many decades faster. The barrier wasn't checked apart from the other terms. In tests, a final mesh 1.6 times as dense moved 9 barriers by 0.01 eV on average (0.4% of their size, and 0.03 eV at most), and 21 vacancies' formation energies by 0.03 eV on average (1.4% of their size, and 0.13 eV at most). Cells of twice the size moved 14 barriers by 0.09 eV on average (3.0% of their size, and 0.39 eV at most), and 12 vacancies' formation energies by 0.07 eV on average (2.3% of their size, and 0.29 eV at most). VASP in our DFT code's place moved 7 barriers by 0.01 eV on average (0.3% of their size, and 0.02 eV at most), and 4 vacancies' formation energies by 0.01 eV on average (0.3% of their size, and 0.02 eV at most). The search can miss a lower path or form. Of 53 routes that a test searched again, twice as hard and with other potentials, 4 ended with a saddle or a resting form over 0.1 eV lower, and 2 with one that much higher, by up to 23% of the barrier. Binding energies are less sure in proportion. The denser mesh moved 7 of them by 0.03 eV on average (9% of their size, and 0.06 eV at most), and the larger cells moved 10 by 0.04 eV (10%, and 0.14 eV at most).", "host": {"name": "ordered TiTaN₂", "structure": "rock salt with its two metals in the γ-LiFeO₂ order, as a model of the random alloy", "space_group": "I4_1/amd (141)", "r²SCAN lattice constants, Å": [4.319, 4.319, 8.647], "r²SCAN bulk modulus, GPa": 322, "supercell": "128 sites, at least 12.22 Å from their images", "formation energy, eV per atom": {"r²SCAN": -1.5, "PBEsol": -1.53, "RPBE": -1.12, "optB86b-vdW": -1.53}, "r²SCAN mean Bader charges, e": {"Ti": 1.74, "Ta": 2.06, "N": -1.9}}, "values": {"migration barrier, eV": {"r²SCAN": 2.72, "PBEsol": 2.83, "RPBE": 2.51, "optB86b-vdW": 2.76}, "vacancy's formation energy, eV": {"against pure N": {"r²SCAN": 1.84, "PBEsol": 2.62, "RPBE": 1.51, "optB86b-vdW": 2.46}}, "activation energy with equilibrium vacancies, eV": {"against pure N": {"r²SCAN": 4.23, "PBEsol": 4.69, "RPBE": 3.51, "optB86b-vdW": 4.57}}, "binding energy of the lowest pair, eV": {"r²SCAN": 0.33, "PBEsol": 0.77, "RPBE": 0.51, "optB86b-vdW": 0.65}, "activation energy at a fixed concentration of vacancies, eV": {"r²SCAN": 2.39, "PBEsol": 2.06, "RPBE": 2.0, "optB86b-vdW": 2.11}, "r²SCAN binding energy of a pair 5.29 Å apart, partly with the quicker settings, eV": -0.02, "the path's highest hop that moves the guest": {"in which": "the guest moves 2.73 Å", "its top over the lowest pair, eV": {"r²SCAN": 2.39, "PBEsol": 2.93, "RPBE": 2.42, "optB86b-vdW": 2.76}}, "directions": "That barrier is for travel within the (0 0 1) plane or any equivalent. A vacancy that goes further than 5.5 Å from the guest wasn't tried, and might open more directions at that barrier.", "migration barrier in all three dimensions (an upper bound), eV": {"r²SCAN": 2.83, "PBEsol": 2.93, "RPBE": 2.52, "optB86b-vdW": 2.81}, "agreement": "r²SCAN, PBEsol, RPBE and optB86b-vdW put the migration barrier from 2.51 to 2.83 eV, a spread of 12% of r²SCAN's value."}, "rates": {"about": "Each is log₁₀ of a rate in s⁻¹, as ν exp(−E/kT) with that functional's energy. ν is 16 THz, the frequency in a sine-shaped well of the limiting hop's r²SCAN height, length and mass. That leaves out the entropy and the number of equivalent hops, which can add two or more decades, and an error of 0.1 eV is 0.75 decades at 400 °C.", "one pair's passages over the highest saddle": {"100 °C": {"r²SCAN": -23.5, "PBEsol": -25.0, "RPBE": -20.7, "optB86b-vdW": -24.1}, "400 °C": {"r²SCAN": -7.2, "PBEsol": -8.0, "RPBE": -5.6, "optB86b-vdW": -7.5}, "800 °C": {"r²SCAN": 0.4, "PBEsol": -0.1, "RPBE": 1.4, "optB86b-vdW": 0.2}}}, "the lowest form, in r²SCAN": {"form": "The guest is on a site of N, 0.15 Å from its centre. Empty site: N (4.2 Å from the guest).", "guest's nearest atoms' distances, Å": {"Ti": [2.31, 2.35, 2.36], "Ta": [2.39, 2.39, 2.42], "N": [2.94, 2.94, 2.99]}, "guest's Bader charge, e": -1.12, "guest's Bader volume, Å³": 15.4, "guest's moment, μB": 0.0, "relaxation volume, Å³": 11.2, "atoms around the guest (x y z from it, Å)": "Ti -0.21 -0.17 2.30; Ti -0.15 2.33 -0.24; Ti -0.08 -2.35 -0.16; Ta 2.38 -0.07 -0.14; Ta -2.38 -0.09 -0.18; Ta -0.09 -0.08 -2.42; N 2.05 -0.04 2.10; N -0.11 2.11 2.05; N 2.06 2.16 -0.15; N -0.06 -2.25 2.00; N 2.09 -2.24 -0.13; N -2.32 -0.05 2.06; N -2.30 2.10 -0.10; N 2.09 -0.05 -2.33; N -0.11 2.12 -2.31; N -0.13 -2.27 -2.24; N -2.30 -2.22 -0.12; N -2.29 -0.02 -2.32"}, "the highest saddle, in r²SCAN": {"on a hop in which": "an atom of N moves 1.66 Å", "that atom's nearest atoms' distances, Å": {"Ti": [1.86, 1.9], "Ta": [2.09, 2.28]}, "guest's nearest atoms' distances, Å": {"Ti": [2.32, 2.35, 2.36], "Ta": [2.37, 2.37, 2.41], "N": [2.92, 2.99, 2.99]}, "guest's Bader charge, e": -1.21, "guest's Bader volume, Å³": 15.7, "guest's moment, μB": 0.0, "relaxation volume, Å³": 15.5, "atoms around the guest (x y z from it, Å)": "Ti -0.13 0.02 2.32; Ti 0.13 -2.34 0.18; Ti -0.11 2.35 -0.15; Ta -2.33 -0.38 -0.14; Ta 2.36 0.01 -0.19; Ta -0.06 -0.01 -2.40; N -1.48 -2.38 -0.84; N 2.13 0.02 2.09; N -2.21 2.01 -0.12; N -0.02 2.19 2.09; N -2.23 -0.02 2.10; N 2.13 2.20 -0.09; N 0.00 -2.19 2.19; N -0.03 2.13 -2.26; N 2.22 -2.19 -0.05; N 2.13 -0.02 -2.33; N -2.21 0.00 -2.31"}, "path": {"about": "Energies here are r²SCAN's with the quicker settings, over form A, which is the lowest with the final ones. These hops can be repeated without end, and each round advances the guest by 3.05 Å along [1 -1 0] on average.", "forms": {"A": {"energy, eV": 0.0, "form": "The guest is on a site of N, 0.15 Å from its centre. Empty site: N (4.2 Å from the guest)."}, "B": {"energy, eV": 2.15, "form": "The guest is on a site of N, 0.25 Å from its centre. Empty or shared sites: N (4.1 Å from the guest), N (5.1 Å from the guest). An atom of N (4.5 Å from the guest) lies off the sites, 1.85 Å from an atom of Ti."}, "C": {"energy, eV": 0.37, "form": "The guest is on a site of N, 0.1 Å from its centre. Empty site: N (5.3 Å from the guest)."}, "D": {"energy, eV": 2.27, "form": "The guest is on a site of N, 0.12 Å from its centre. Empty or shared sites: N (3.0 Å from the guest), N (5.2 Å from the guest). An atom of N (4.0 Å from the guest) lies off the sites, 1.87 Å from an atom of Ti."}, "E": {"energy, eV": 0.5, "form": "The guest is on a site of N, 0.22 Å from its centre. Empty site: N (2.9 Å from the guest)."}, "F": {"energy, eV": 2.45, "form": "The guest is on a site of N, 0.3 Å from its centre. Empty or shared sites: N (2.8 Å from the guest), N (2.8 Å from the guest). An atom of N (2.8 Å from the guest) lies off the sites, 1.85 Å from an atom of Ti."}, "G": {"energy, eV": 0.6, "form": "The guest is on a site of N, 0.09 Å from its centre. Empty site: N (3.0 Å from the guest)."}}, "hops": [{"from": "A", "to": "B", "in which": "an atom of N moves 1.73 Å", "top, eV": 2.31}, {"from": "B", "to": "C", "in which": "an atom of N moves 1.48 Å", "top, eV": 2.25}, {"from": "C", "to": "D", "in which": "an atom of N moves 1.58 Å", "top, eV": 2.47}, {"from": "D", "to": "E", "in which": "an atom of N moves 1.51 Å", "top, eV": 2.51}, {"from": "E", "to": "F", "in which": "an atom of N moves 1.66 Å", "top, eV": 2.69}, {"from": "F", "to": "G", "in which": "an atom of N moves 1.66 Å", "top, eV": 2.77}, {"from": "G", "to": "F", "in which": "an atom of N moves 1.66 Å", "top, eV": 2.77}, {"from": "F", "to": "E", "in which": "an atom of N moves 1.66 Å", "top, eV": 2.69}, {"from": "E", "to": "E", "in which": "the guest moves 2.73 Å", "top, eV": 2.39}, {"from": "E", "to": "D", "in which": "an atom of N moves 1.51 Å", "top, eV": 2.51}, {"from": "D", "to": "C", "in which": "an atom of N moves 1.58 Å", "top, eV": 2.47}, {"from": "C", "to": "B", "in which": "an atom of N moves 1.48 Å", "top, eV": 2.25}, {"from": "B", "to": "A", "in which": "an atom of N moves 1.73 Å", "top, eV": 2.31}]}, "run_times": ["r²SCAN relaxation of the perfect supercell, in our DFT code (128 atoms): 82 s on 16 vCPUs (AMD EPYC).", "r²SCAN single points at the full cutoff, on the fine mesh with a search for lower electronic states, and on the coarse mesh, in our DFT code, 2 runs (127 to 128 atoms): 733 to 827 s each on 32 vCPUs (AMD EPYC).", "single points in PBEsol, RPBE, optB86b-vdW, in our DFT code, 2 runs (127 to 128 atoms): 118 to 195 s each on 8 vCPUs (AMD EPYC).", "relaxations of a reference crystal or molecule in each functional, in our DFT code, 10 runs (1 to 8 atoms): 5 to 110 s each on 8 vCPUs (AMD EPYC).", "a search for forms and paths with the learned potential PET-OMat-S 1.0, which only proposes structures (127 atoms): 1,522 s on 8 vCPUs (AMD EPYC).", "a stretch of the search for the lowest path, which is many r²SCAN relaxations and elastic bands, in our DFT code (127 atoms): 1,065 s on one H100.", "r²SCAN single points at the full cutoff, on the fine mesh with a search for lower electronic states, and on the coarse mesh, in our DFT code, 9 runs (127 to 128 atoms): 42 to 59 s each on one H100.", "single points in PBEsol, RPBE, optB86b-vdW, in our DFT code, 2 runs (127 to 128 atoms): 12 to 44 s each on one H100.", "a search for single sites' forms with the learned potential PET-OMat-S 1.0, which only proposes structures, 2 runs (127 to 128 atoms): 126 to 426 s each on 4 vCPUs (AMD EPYC).", "r²SCAN relaxations of one site, in our DFT code, 2 runs (127 to 128 atoms): 221 to 265 s each on 8 vCPUs (AMD EPYC, Intel Xeon 6975P-C)."]}